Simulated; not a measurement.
{"formula": "Cd3BeS4", "space_group": "I-42m", "property": "electronic permittivity and Born charges", "method": {"name": "HSE06 perturbation theory, with the ions held, on the structure from r²SCAN", "program": "dft", "known_error": "In our tests of HSE06 on 19 crystals without moments, the electronic permittivity was typically 2% from the measured one, and at worst 35% too low."}, "notes": ["Those differ slightly, which adds to the error of any difference between the runs, and can by itself fail a check.", "The indices and the reflectance, at normal incidence, hold well below the gap and above the vibrations, and the polarisability is by Clausius and Mossotti's relation. A single permittivity is a mean over directions, and the single index and the reflectance follow from the mean electronic permittivity. The principal indices are listed lowest first, and the birefringence is their spread.", "Tensors have x along a and y in the plane of a and b, and a Born tensor is that of the atom at its site's listed position, with a row for each direction of the field. An element's sites are numbered in the structure's order.", "The structure's stability wasn't tested in HSE06.", "The remaining notes are on the crystal's structure and ground state.", "The gap in r²SCAN is typically 20 to 30% too narrow, by our tests."], "caution": "Some of these results are doubtful; see the notes after them.", "values": {"electronic_permittivity": 5.19, "refractive_index": 2.28, "principal_refractive_indices": [2.265, 2.283, 2.283], "birefringence": 0.019, "reflectance_below_the_gap": 0.152, "electronic_polarisability_Å3_per_formula_unit": 24.5, "electronic_permittivity_tensor": [[5.21, 0, 0], [0, 5.21, 0], [0, 0, 5.13]], "born_charges_e": [{"site": "Cd1", "mean": 2.21, "tensor": [[2.36, 0, 0], [0, 2.36, 0], [0, 0, 1.9]]}, {"site": "Cd2", "mean": 2.16, "tensor": [[2.1, -0.12, 0], [0.12, 2.1, 0], [0, 0, 2.28]]}, {"site": "Be", "mean": 1.83, "tensor": [[1.85, 0, 0], [0, 1.85, 0], [0, 0, 1.79]]}, {"site": "S", "mean": -2.09, "tensor": [[-2.1, -0.14, 0.19], [-0.14, -2.1, 0.19], [0.13, 0.13, -2.06]]}]}, "structure": {"cell": {"a": 5.634, "c": 11.119}, "sites": [["Cd", "2a", 0, 0, 0], ["Cd", "4d", 0, 0.5, 0.25], ["Be", "2b", 0, 0, 0.5], ["S", "8i", 0.2186, 0.2186, 0.3887]], "relaxed_in": "r²SCAN", "starting_structure": "a calculated one from the Alexandria database"}, "ground_state": {"method": "r²SCAN", "program": "dft", "energy_above_hull_meV_per_atom": 32, "magnetic_order": "none"}, "notes_on_the_results": {"notes": ["The field's k-mesh was a little too coarse. So HSE06's response is corrected by two thirds of the change that r²SCAN shows from that mesh to a converged one, since HSE06's electronic permittivity changed by about that share in our tests. Uncorrected, the mean electronic permittivity is 5.06."]}, "run_times": {"this_property": ["HSE06 single point (8 atoms, 32 k-points): 13 s on 16 vCPUs (AMD EPYC).", "HSE06 DFPT permittivity and Born charges with their ground state (8 atoms, 32 k-points): 5.6 min on 16 vCPUs (AMD EPYC).", "r²SCAN DFPT permittivity and Born charges with their ground state (8 atoms, 32 k-points): 72 s on 4 vCPUs (AMD EPYC).", "r²SCAN DFPT permittivity and Born charges with their ground state (8 atoms, 5×5×5 k-mesh, further k-points of its own for the field's response): 15 s on 16 vCPUs (AMD EPYC).", "Together these used 1.7 vCPU-hours."]}}